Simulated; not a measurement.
{"formula": "ZrNb3Sn2C2", "space_group": "P3m1", "property": "surface energy and work function", "of": {"face": "(1 0 -1 0)", "terminations": ["Sn (out of ZrNbSn), with 2 Nb (out of Nb2Sn) at 0.95 Å and 2 C at 1.89 Å beneath it as cut", "Sn (out of Nb2Sn), with ZrNb (out of ZrNbSn) at 0.95 Å and 2 C at 1.89 Å beneath it as cut"]}, "method": {"name": "r²SCAN on a slab", "program": "dft", "known_error": "In our r²SCAN tests, work functions were 0.2 eV too low on average and up to 0.7 (37 faces of 16 crystals), and five elements' mean surface energies within 21% of measurement; compounds' are untested."}, "notes": ["The surface stress is rough: in our test on one face of a metal, it went from 0.8 to 1.9 N/m with the mesh and the thickness.", "The cut isn't flat, but goes round some atoms.", "The slab's two sides differ, so its energy and stress are their means, and any pair of numbers is in the order of the terminations.", "The slab is bare and stoichiometric. A learned potential (PET-OMat) chose its cut and starting positions, from which r²SCAN relaxed it, with its middle held. A reconstruction may have been missed, and no other thickness was tried.", "The values leave out spin–orbit coupling."], "structure": {"cell": {"a": 3.275, "c": 14.086}, "sites": [["Zr", "1a", 0, 0, 0], ["Nb", "1a", 0, 0, 0.3373], ["Nb", "1b", "1/3", "2/3", 0.4986], ["Nb", "1b", "1/3", "2/3", 0.8256], ["Sn", "1a", 0, 0, 0.6623], ["Sn", "1b", "1/3", "2/3", 0.1737], ["C", "1c", "2/3", "1/3", 0.4179], ["C", "1c", "2/3", "1/3", 0.9082]], "relaxed_in": "r²SCAN", "starting_structure": "a calculated one from the Open Quantum Materials Database", "slab": {"atoms": 32, "thickness_A": 11.3, "surface_cell": {"a": 3.27, "b": 14.09, "gamma": 90.0}}}, "values": {"mean_surface_energy_J_per_m2": 1.63, "work_function_eV": [3.68, 3.62], "mean_tensile_surface_stress_averaged_over_directions_N_per_m": 2.3, "outer_atoms_move_out_from_slab_middle_A": [{"Sn": -0.03}, {"Sn": 0.02}]}, "ground_state": {"method": "r²SCAN", "program": "dft", "energy_above_hull_meV_per_atom": 8, "magnetic_order": "none"}, "notes_on_the_results": {"notes": ["The cut breaks 17.3 Nb–Nb (2.96 to 3.28 Å), 8.7 Sn–Sn (3.28 Å), 6.5 Nb–C (2.21 to 2.22 Å), 6.5 Nb–Sn (2.98 Å), 4.3 Zr–Nb (3.10 Å), 4.3 Zr–Zr (3.28 Å), 2.2 Zr–C (2.29 Å) and 2.2 Zr–Sn (3.09 Å) bonds per nm², for the two new faces together."]}, "run_times": {"this_property": ["The learned potential PET-OMat, first guess at the structure, which DFT may not use (8 atoms): 7 s on 4 vCPUs (AMD EPYC).", "The learned potential PET-OMat, screening and relaxations of candidate slabs, 3 runs (at most 112 atoms): from 47 s (1 face) to 5.6 min (14 faces) on 16 vCPUs (AMD EPYC), summing to 7.6 min.", "r²SCAN relaxation in a fixed cell (8 atoms, 121 k-points, cell with vacuum, 4 steps): 24 s on 4 vCPUs (Intel Xeon).", "r²SCAN relaxation in a fixed cell, 2 runs (32 atoms, 33 k-points, cell with vacuum): 33 s (5 steps) and 81 s (6 steps) on 16 vCPUs (AMD EPYC).", "r²SCAN single point, 2 runs (8 atoms): 25 s (289 k-points, cell with vacuum) and 47 s (1,445 k-points) on 4 vCPUs (Intel Xeon).", "r²SCAN single point, 4 runs: from 34 s (8 atoms, 1,564 k-points) to 63 s (32 atoms, 68 k-points, cell with vacuum) on 16 vCPUs (AMD EPYC), summing to 3.1 min.", "Together these used 3.5 vCPU-hours.", "These runs were for 3 cuts of its faces together."]}}